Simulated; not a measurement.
{"formula": "GaN", "space_group": "P6_3mc", "property": "a dopant's or impurity's charge states, levels and formation energy", "of": {"defect": "interstitial Fe"}, "series": ["Guests between the atoms in GaN (P6_3mc)", "Fe between the atoms in different crystals"], "results": {"r²SCAN": {"method": {"name": "r²SCAN supercell at one k-point, searched from several starting structures in PBEsol, corrected for its size, and set against HSE06's band edges, with the energies of the states that are stable or nearly so from a larger supercell of 140 atoms", "program": "VASP 6.6.1 for the supercells and the alignment of the band edges, and our DFT code for the host's permittivities, gap in HSE06 and competing phases, with our own scripts for the search, the relaxations and the size correction", "known_error": "As it's run here, against 10 measured levels of interstitials (all in Si or Ge), this method was 0.08 eV off on average, or 7% of the gap (18% at worst), where guessing mid-gap is 27% off. Any that it didn't find in the gap (2) count as at its edge. That passed our mark. The tests of the method as it's run here weren't blind: the calculation, and our rules for which values count, were refined after results on those cases had been seen, though nothing was fitted to them. Formation energies were checked only for 8 interstitial 3d metals in Si, and were 0.43 eV (16%) from measured ones on average, and mostly too low.", "formation_energies": "They are VASP's, all lowered by 0.12 eV, which is our DFT code's difference from it on single points at a charge of +2, each with its own elements. That is because VASP's PAW files here are lighter."}, "values": {"host_band_gap_in_HSE06_eV": 3.21, "stable_charges": [3, 2, 1, 0], "transition_levels": [{"charges": "+3/+2", "above_valence_band_eV": 0.41, "below_conduction_band_eV": 2.8}, {"charges": "+2/+1", "above_valence_band_eV": 1.74, "below_conduction_band_eV": 1.48}, {"charges": "+1/0", "above_valence_band_eV": 2.97, "below_conduction_band_eV": 0.24}], "formation_energy_with_fermi_level_at_valence_band_top_eV": {"+3": 1.2, "+2": 1.61, "+1": 3.35, "0": 6.32, "-1": 10.53}, "formation_energy_with_fermi_level_in_mid_gap_eV": 4.82, "growth_for_these_energies": {"favours_the_defect": "most", "chemical_potentials_from_elements_at_0_K_eV": {"Fe": -0.09}, "in_equilibrium_with": ["N₂ gas at 1000 K and 1 bar", "solid Fe₃Ga from the Materials Project"]}, "unpaired_electrons": {"+3": 5, "+2": 4, "+1": 3, "0": 2}, "capture_of_a_carrier": {"charge_before": 1, "captures": "hole", "zero_phonon_line_eV": 1.74, "relaxation_energy_eV": 0.64, "mean_phonon_energy_meV": 60, "huang_rhys_factor": 10.8, "classical_barrier_to_nonradiative_capture_eV": 0.46, "emission_peak_if_radiative_eV": 1.09, "emission_width_at_300_K_eV": 0.51}}, "bader_charges": {"method": "Bader's partition of r²SCAN's density in our DFT code, on VASP's structures and spins, in units of e. They are usually much smaller than formal charges.", "by_the_cell's_charge": {"+3": {"guest": 1.3, "nearest_neighbours": [{"element": "N", "count": 3, "mean_charge": -1.58, "in_the_perfect_crystal": -1.67}]}, "+2": {"guest": 0.99, "nearest_neighbours": [{"element": "N", "count": 3, "mean_charge": -1.61, "in_the_perfect_crystal": -1.67}]}, "+1": {"guest": 0.68, "nearest_neighbours": [{"element": "Ga", "count": 6, "mean_charge": 1.61, "in_the_perfect_crystal": 1.67}, {"element": "N", "count": 4, "mean_charge": -1.66, "in_the_perfect_crystal": -1.67}]}, "0": {"guest": 0.29, "nearest_neighbours": [{"element": "Ga", "count": 3, "mean_charge": 1.53, "in_the_perfect_crystal": 1.67}, {"element": "N", "count": 3, "mean_charge": -1.64, "in_the_perfect_crystal": -1.67}]}}}, "second_code": {"method": "Our DFT code repeated the stable states in r²SCAN as single points on VASP's structures and spins, with its own PAW files and its own energies of the elements. It then searched each for a lower electronic state, with the spin free and the atoms held. The structures, the band edges, any change in a larger supercell and any hydrogen-like estimate are taken from the first calculation, so those aren't checked.", "levels_above_valence_band": {"(+3/+2)": {"VASP_eV": 0.41, "dft_eV": 0.44, "difference_as_percent_of_the_gap": 1.0}, "(+2/+1)": {"VASP_eV": 1.74, "dft_eV": 1.76, "difference_as_percent_of_the_gap": 0.8}, "(+1/0)": {"VASP_eV": 2.97, "dft_eV": 2.99, "difference_as_percent_of_the_gap": 0.5}}, "formation_energy_from_the_elements_in_mid_gap": {"VASP_eV": 4.85, "dft_eV": 4.74, "difference_as_percent": -2.4}, "search_by_charge": {"+3": "It found no state more than 0.05 eV lower.", "+2": "It found no state more than 0.05 eV lower.", "+1": "It found no state more than 0.05 eV lower.", "0": "It found no state more than 0.05 eV lower."}}}, "HSE06": {"method": {"name": "HSE06 supercell at one k-point, with the atoms relaxed from where r²SCAN left them after a search in PBEsol, and also from where the other hybrid did, and corrected for its size, with r²SCAN's changes of energy in a larger supercell of 140 atoms", "program": "Our DFT code, after the semilocal runs in VASP 6.6.1, with our own scripts for the search, the relaxations and the size correction", "known_error": "As it's run here, against 9 measured levels of interstitials (all in Si or Ge), this method was 0.13 eV off on average, or 12% of the gap (28% at worst), where guessing mid-gap is 26% off. Any that it didn't find in the gap (2) count as at its edge. That missed our pass mark, since it lacked over a fifth of the levels. It gave no value for 1 more. The tests of the method as it's run here weren't blind: the calculation, and our rules for which values count, were refined after results on those cases had been seen, though nothing was fitted to them."}, "values": {"host_band_gap_eV": 3.21, "stable_charges": [3, 2, 1, 0], "further_charges_may_be_stable": true, "transition_levels": [{"charges": "+3/+2", "above_valence_band_eV": 0.16, "below_conduction_band_eV": 3.06}, {"charges": "+2/+1", "above_valence_band_eV": 1.79, "below_conduction_band_eV": 1.43}, {"charges": "+1/0", "above_valence_band_eV": null, "below_conduction_band_eV": null}]}}, "DD-RSH-CAM": {"method": {"name": "DD-RSH-CAM supercell at one k-point, with the atoms relaxed from where r²SCAN left them after a search in PBEsol, and also from where the other hybrid did, and corrected for its size, with r²SCAN's changes of energy in a larger supercell of 140 atoms", "program": "Our DFT code, after the semilocal runs in VASP 6.6.1, with our own scripts for the search, the relaxations and the size correction", "known_error": "As it's run here, against 9 measured levels of interstitials (all in Si or Ge), this method was 0.23 eV off on average, or 20% of the gap (54% at worst), and mostly too high, where guessing mid-gap is 26% off. Any that it didn't find in the gap (2) count as at its edge. That missed our pass mark, since it lacked over a fifth of the levels. It gave no value for 1 more. The tests of the method as it's run here weren't blind: the calculation, and our rules for which values count, were refined after results on those cases had been seen, though nothing was fitted to them."}, "values": {"host_band_gap_eV": 3.63, "stable_charges": [3, 2, 1, 0], "further_charges_may_be_stable": true, "transition_levels": [{"charges": "+3/+2", "above_valence_band_eV": 0.74, "below_conduction_band_eV": 2.89}, {"charges": "+2/+1", "above_valence_band_eV": 2.71, "below_conduction_band_eV": 0.93}, {"charges": "+1/0", "above_valence_band_eV": null, "below_conduction_band_eV": null}], "capture_of_a_carrier": {"charge_before": 1, "captures": "hole", "zero_phonon_line_eV": 2.71, "relaxation_energy_eV": 0.59, "mean_phonon_energy_meV": 78, "huang_rhys_factor": 7.5, "classical_barrier_to_nonradiative_capture_eV": 1.89, "emission_peak_if_radiative_eV": 2.12, "emission_width_at_300_K_eV": 0.53}}}}, "formation_energy_from_the_elements_in_mid_gap": {"about": "The guest comes from its element at 0 K, and any atom that it replaces returns to its own, so no compound limits their chemical potentials. The Fermi level is in the middle of HSE06's gap, and each method has its own lowest charge there. The elements have r²SCAN's structures and magnetic orders in each method, but for weak moments and moves worth under 0.05 eV, and any change that r²SCAN found in a larger supercell is added in each. Unless it's noted otherwise, the r²SCAN and rev-vdW-DF2 values are VASP's, shifted by our DFT code's difference from it on single points in r²SCAN. The HSE06 value comes from the same code and supercells as its levels, with no dispersion forces. The rev-vdW-DF2 value comes from single points in VASP on r²SCAN's structures and spins, at each charge within 0.5 eV of the lowest in r²SCAN. HSE06's and rev-vdW-DF2's formation energies haven't been checked against measurements. HSE06's value rests on elemental Fe, and a hybrid is poorly suited to a magnetic metal.", "r²SCAN": {"program": "VASP, shifted towards our DFT code", "charge": 2, "energy_eV": 4.74}, "HSE06": {"program": "our DFT code", "charge": 2, "energy_eV": 4.23, "by_charge_with_fermi_level_at_valence_band_top_eV": {"+3": 0.86, "+2": 1.01, "+1": 2.8}}, "rev-vdW-DF2": {"program": "VASP, shifted towards our DFT code", "charge": 2, "energy_eV": 5.02}, "agreement": {"on_the_sign": "they agree", "spread_eV": 0.79, "spread_as_percent_of_the_mean_size": 17}}, "explaining_quantities": {"about": "These are for the first supercell, and the charges that came out stable, except those whose energy is only an estimate. Each functional relaxes from the last one's structure, and stops once it's predicted to gain under 8 meV more (16 in r²SCAN, after its first step), so distances may be a few hundredths of an Å off its own minimum, or still the last one's. One k-point can split bonds that should be equal, by as much as 6% for a soft centre in a narrow gap, and so a splitting of that size doesn't show a real distortion. A guest's move off its site may be false too. Orbitals are Kohn–Sham ones at the supercell's one k-point, which misses the band edges, and count from that functional's own valence-band top with no correction for the cell's charge, so they aren't transition levels. The nearest atoms needn't all be bonded.", "host_band_edges_on_r²SCAN's_structure_with_the_mean_potentials_aligned": {"r²SCAN": {"valence_band_top_eV": 0.0, "conduction_band_bottom_eV": 2.33}, "HSE06": {"valence_band_top_eV": -0.56, "conduction_band_bottom_eV": 2.65}}, "host_static_permittivity_in_r²SCAN_principal_values": [9.6, 9.6, 10.6], "r²SCAN": {"moments_and_shares": "within VASP's atomic spheres", "by_charge": {"+3": {"nearest_atoms_Å": {"N": [1.94, 1.94, 1.94], "Ga": [2.42]}, "largest_move_of_a_host_atom_Å": 0.25, "the_cell's_moment_μB": 5, "moment_on_the_guest_μB": 3.59, "highest_filled_orbital": {"eV": -0.27, "percent_on_the_guest": 2}, "lowest_empty_orbital": {"eV": 0.72, "percent_on_the_guest": 75}}, "+2": {"nearest_atoms_Å": {"N": [1.92, 1.93, 1.93], "Ga": [2.4, 2.4]}, "largest_move_of_a_host_atom_Å": 0.22, "the_cell's_moment_μB": 4, "moment_on_the_guest_μB": 3.16, "highest_filled_orbital": {"eV": 0.57, "percent_on_the_guest": 70}, "lowest_empty_orbital": {"eV": 2.02, "percent_on_the_guest": 77}}, "+1": {"nearest_atoms_Å": {"N": [2.07, 2.08, 2.09, 2.52, 2.53, 2.55], "Ga": [2.29, 2.29, 2.3, 2.49, 2.49, 2.49]}, "largest_move_of_a_host_atom_Å": 0.17, "the_cell's_moment_μB": 3, "moment_on_the_guest_μB": 2.67, "highest_filled_orbital": {"eV": 1.66, "percent_on_the_guest": 76}, "lowest_empty_orbital": {"eV": 3.13, "percent_on_the_guest": 43}}, "0": {"nearest_atoms_Å": {"N": [1.97, 1.98, 2.03], "Ga": [2.2, 2.25, 2.26]}, "largest_move_of_a_host_atom_Å": 0.16, "the_cell's_moment_μB": 2, "moment_on_the_guest_μB": 1.87, "highest_filled_orbital": {"eV": 2.27, "percent_on_the_guest": 72}, "lowest_empty_orbital": {"eV": 3.35, "percent_on_the_guest": 4}}}}, "HSE06": {"moments_and_shares": "Hirshfeld's and Voronoi's, in our DFT code", "by_charge": {"+3": {"nearest_atoms_Å": {"N": [1.92, 1.93, 1.93], "Ga": [2.43]}, "largest_move_of_a_host_atom_Å": 0.27, "the_cell's_moment_μB": 5, "moment_on_the_guest_μB": 3.73, "highest_filled_orbital": {"eV": -0.33, "percent_on_the_guest": 1}, "lowest_empty_orbital": {"eV": 1.95, "percent_on_the_guest": 68}}, "+2": {"nearest_atoms_Å": {"N": [1.92, 1.92, 1.93], "Ga": [2.42]}, "largest_move_of_a_host_atom_Å": 0.22, "the_cell's_moment_μB": 4, "moment_on_the_guest_μB": 3.22, "highest_filled_orbital": {"eV": 0.17, "percent_on_the_guest": 48}, "lowest_empty_orbital": {"eV": 3.57, "percent_on_the_guest": 60}}, "+1": {"nearest_atoms_Å": {"N": [2.08, 2.08, 2.09, 2.51, 2.51, 2.53], "Ga": [2.29, 2.29, 2.3, 2.5, 2.5, 2.5]}, "largest_move_of_a_host_atom_Å": 0.18, "the_cell's_moment_μB": 3, "moment_on_the_guest_μB": 2.64, "highest_filled_orbital": {"eV": 1.45, "percent_on_the_guest": 66}, "lowest_empty_orbital": {"eV": 4.12, "percent_on_the_guest": 1}}}}, "DD-RSH-CAM": {"moments_and_shares": "Hirshfeld's and Voronoi's, in our DFT code", "by_charge": {"+3": {"nearest_atoms_Å": {"N": [1.94, 1.94, 1.94], "Ga": [2.42]}, "largest_move_of_a_host_atom_Å": 0.28, "the_cell's_moment_μB": 5, "moment_on_the_guest_μB": 4.03, "highest_filled_orbital": {"eV": -0.36, "percent_on_the_guest": 0}, "lowest_empty_orbital": {"eV": 3.46, "percent_on_the_guest": 66}}, "+2": {"nearest_atoms_Å": {"N": [1.99, 2.0, 2.0], "Ga": [2.4, 2.4, 2.4]}, "largest_move_of_a_host_atom_Å": 0.24, "the_cell's_moment_μB": 4, "moment_on_the_guest_μB": 3.45, "highest_filled_orbital": {"eV": -0.03, "percent_on_the_guest": 35}, "lowest_empty_orbital": {"eV": 4.56, "percent_on_the_guest": 1}}, "+1": {"nearest_atoms_Å": {"N": [2.11, 2.11, 2.11, 2.47, 2.46, 2.47], "Ga": [2.27, 2.27, 2.27, 2.53, 2.53, 2.53]}, "largest_move_of_a_host_atom_Å": 0.19, "the_cell's_moment_μB": 3, "moment_on_the_guest_μB": 2.77, "highest_filled_orbital": {"eV": 1.43, "percent_on_the_guest": 66}, "lowest_empty_orbital": {"eV": 4.66, "percent_on_the_guest": 1}}}}}, "structure": {"host": {"relaxed_in": "r²SCAN", "relaxed_by": "our DFT code", "cell": {"a": 3.184, "c": 5.184}, "sites": [["Ga", "2b", "1/3", "2/3", 0], ["N", "2b", "1/3", "2/3", 0.3768]], "starting_structure": "a calculated one from the Materials Project"}, "defect_in_r²SCAN": {"supercell_vectors_Å": [[9.552, 0.0, 0.0], [4.776, 8.272, 0.0], [0.0, 0.0, 10.369]], "the_16_nearest_atoms_from_the_guest_by_charge_Å": {"+3": [["N", 0.0, 1.79, 0.74], ["N", 1.56, -0.9, 0.73], ["N", -1.55, -0.91, 0.73], ["Ga", -1.71, -0.99, -1.4], ["Ga", 0.01, 1.98, -1.4], ["Ga", 1.72, -0.99, -1.4], ["Ga", 1.73, 0.99, 1.53], ["Ga", -1.73, 0.99, 1.53], ["Ga", 0.0, -2.0, 1.53], ["N", -1.57, 0.91, -1.82], ["N", 0.01, -1.82, -1.82], ["N", 1.58, 0.91, -1.82], ["N", 3.21, 1.85, 0.75], ["N", -3.21, 1.85, 0.75], ["N", 0.0, -3.71, 0.75], ["N", -1.59, 0.92, 3.41]], "+2": [["N", 0.0, 1.85, 0.53], ["N", -1.6, -0.93, 0.53], ["N", 1.6, -0.93, 0.53], ["Ga", 1.73, 0.99, 1.33], ["Ga", -1.73, 0.99, 1.33], ["Ga", 0.0, -2.0, 1.33], ["Ga", -1.66, -0.96, -1.56], ["Ga", 0.0, 1.93, -1.56], ["Ga", 1.67, -0.96, -1.55], ["N", 0.0, -1.85, -2.05], ["N", 1.6, 0.92, -2.05], ["N", -1.6, 0.93, -2.05], ["N", -1.6, 0.93, 3.21], ["N", 0.0, -1.85, 3.21], ["N", 1.61, 0.92, 3.21], ["N", 3.21, 1.85, 0.55]], "+1": [["N", 1.62, -0.93, 0.9], ["N", 0.0, 1.87, 0.9], ["N", -1.64, -0.94, 0.9], ["Ga", -1.7, -0.98, -1.18], ["Ga", 1.7, -0.96, -1.2], ["Ga", 0.01, 1.96, -1.19], ["Ga", 0.0, -1.92, 1.58], ["Ga", -1.67, 0.96, 1.58], ["Ga", 1.66, 0.96, 1.58], ["N", 0.0, -1.84, -1.73], ["N", -1.6, 0.93, -1.73], ["N", 1.61, 0.94, -1.74], ["N", 0.0, -3.69, 0.87], ["N", 3.2, 1.85, 0.87], ["N", -3.2, 1.85, 0.87], ["Ga", 0.0, -3.68, -1.08]], "0": [["N", -0.1, 1.94, 0.31], ["N", 1.63, -1.08, 0.31], ["N", -1.73, -1.01, 0.34], ["Ga", 1.64, 0.94, 1.13], ["Ga", -1.73, 0.93, 1.1], ["Ga", -0.05, -1.98, 1.1], ["Ga", -0.05, 1.84, -1.66], ["Ga", 1.58, -0.97, -1.66], ["Ga", -1.66, -0.97, -1.65], ["N", 1.57, 0.9, -2.26], ["N", -1.66, 0.9, -2.26], ["N", -0.05, -1.9, -2.26], ["N", 1.57, 0.9, 3.03], ["N", -1.65, 0.9, 3.02], ["N", -0.04, -1.89, 3.02], ["N", 3.15, 1.81, 0.38]]}}}, "notes": {"on all the methods": ["Charges from +4 to −2 were calculated, in a supercell of 72 atoms whose images lie 9.6 Å apart. There, at one mean-value k-point, away from Γ, VASP relaxed 77 defect structures with PBEsol, and then, with r²SCAN, the best at each charge that the defect held. A relaxation stops, often at its first step in the second functional, once it is predicted to gain under 4 meV more in the first or 8 meV in the second (16 after its first step), and that gain is counted. One that runs out of steps may have up to 50 meV left. The size correction (after Kumagai and Oba) uses a static permittivity of 9.6 to 10.6 by axis. Of the structures in PBEsol, 32 began from random places, at charges of +3, +2, +1 and 0. Where PBEsol left other forms near the best there, the lowest few were relaxed in r²SCAN too. Last, three in PBEsol began from the best structure of a nearby charge. That stage, with its finds carried to nearby charges, lowered the first supercell's own state by 0.10 eV at +1.", "Only its likeliest places and some random ones were calculated, so a lower one may have been missed.", "A guest that takes a host atom's site, and leaves that atom between the others, can count as this defect too, but the search often misses such forms. The values aren't compared with those of the two as separate defects, which may cost less.", "Only the nearest neighbours are listed, so longer bonds may be left out.", "Every value leaves out spin–orbit coupling, which in r²SCAN hardly changes the host's gap.", "The host was relaxed with its symmetry kept. On a coarser k-mesh that both codes took, VASP's gap with the supercell's PAW files differs from our DFT code's in HSE06 by −0.009 eV (−0.3%), and in DD-RSH-CAM by −0.003 eV (−0.1%).", "DD-RSH-CAM's share of exact exchange comes from the electronic permittivity in r²SCAN, and wasn't made self-consistent. Fitted to the screening in the random-phase approximation on r²SCAN's bands, its inverse range is 1.44 Å⁻¹.", "The search can still miss a lower structure. In 91 settled defects of a random sample, twelve further random starting structures at each charge that they held lowered the least energy at some Fermi level by over 0.1 eV in 11, in r²SCAN's first supercell. The median of those falls was 0.4 eV (17% of the gap), and the largest 1.9 eV. Counting unstable charges too, 27 of 424 states fell by over 0.1 eV. This record's values include no such further random structures.", "At a charge of +1, the stage with random starts replaced the search's earlier state, for a gain of under 0.5 eV. That earlier state didn't go on to any larger supercell or hybrid, where it could be the lower. ", "To scale any error here, 0.1 eV is 3.1% of this crystal's gap in HSE06. The tests and other runs of ours that the methods' notes cite mostly used earlier builds of the programs."], "on r²SCAN": ["Aligned by the mean electrostatic potential, HSE06's valence-band top lies 0.56 eV below r²SCAN's, and its conduction-band bottom 0.32 eV above r²SCAN's, whose gap is 2.33 eV with the supercell's settings. Unless it is said below, a deep level stays put while those edges move, so its depth changes by that edge's shift.", "With r²SCAN, VASP also relaxed the states that are stable or nearly so in a larger supercell, of 140 atoms whose images lie 12.2 Å apart, and corrected them likewise. That changed their energies by −0.13 eV at +3, −0.06 eV at +2, −0.05 eV at +1 and −0.04 eV at 0. The results include those changes, while the structures and the relaxation that follows a capture are the first cell's. Any other charge takes the change of the nearest one that was repeated. Counting from the valence-band top, the first cell alone gave (+3/+2) at 0.34 eV; (+2/+1) at 1.72 eV; (+1/0) at 2.97 eV.", "At a charge of +2, with four unpaired electrons and 83% of the atoms' spin on one Fe, it has 3 N at 1.93 Å. At a charge of +1, with three unpaired electrons and 90% of the atoms' spin on one Fe, it has 4 N at 2.07 to 2.52 Å and 6 Ga at 2.29 to 2.49 Å. At a charge of +3, with five unpaired electrons and 77% of the atoms' spin on one Fe, it has 3 N at 1.94 Å. At a charge of 0, with two unpaired electrons and 92% of the atoms' spin on one Fe, it has 3 N at 1.97 to 2.03 Å and 3 Ga at 2.20 to 2.26 Å.", "From its element at 0 K, whatever else that would form, it costs 0.08 eV less.", "At a charge of +1 the defect can capture a hole from the valence-band top, which frees 1.74 eV. The atoms then move, by 3.0 amu^½ Å in mass-weighted distance, and give 0.64 eV to phonons, so the emission peaks at 1.09 eV. Of that relaxation, 0.17 eV is the correction for the cell's size, mostly for the ions' polarisation beyond it. The motion and its forces are only those within the cell. By the forces that set off that motion, the phonons' mean energy is 60 meV, and so the Huang–Rhys factor is 11. That makes the band 0.46 eV wide at half its height in the cold, and 0.51 eV at 300 K. The two states' parabolas cross 0.46 eV up, which is the classical barrier to capture without light. Any error in HSE06's gap passes into these energies. Stiff modes rule the phonons' mean energy, so the Huang–Rhys factor is a lower bound. This isn't the light of a transition within Fe's own d or f shells, which wasn't calculated. In our tests of an earlier version of this method in GaN, emission peaks were 0.15 to 0.9 eV too low, or 4 to 26% of its gap.", "Where Fe has a partly filled d or f shell, its levels are less sure, since r²SCAN misplaces such a shell.", "With the Fermi level at the valence-band top, the formation energy is 2.57 eV at a charge of +4 and 15.34 eV at −2. By these runs those charges are never stable, and in a larger cell the defect may not keep them.", "N₂ is taken as no richer than at 1000 K and 1 bar, and all else is at 0 K.", "The size correction reaches 2.2 eV in the first supercell, so the energy at a charge of +3 is less sure. The level (+3/+2) lies inside r²SCAN's own valence band, and would leave the gap if it moved with that edge to HSE06's. HSE06 often makes so wide a gap too narrow, by a few tenths of an eV or, in the widest, by over 2 eV, so levels may lie further from one edge or both than is given, and one just inside the true gap may be missed. The edges' error also passes into the formation energies of charged states, and of those with a shallow or localised carrier.", "The chemical potentials rest on energies at 0 K in r²SCAN, by our DFT code, of the elements, the host and any competing phases, each relaxed within its symmetry and searched for lower magnetic states in small cells. Those phases were picked from lists of known and predicted crystals by earlier calculations and learned potentials' estimates, so one may have been missed. Unmeasured cells that seem to be only the host with a little of the guest weren't counted."], "on HSE06": ["Our DFT code then relaxed the perfect cell and nine of the defect's structures in HSE06, on the same lattice. The perfect cell's atoms hardly moved. The valence-band top and the gap of 3.21 eV are HSE06's by our DFT code for the crystal's own cell, whose atoms were relaxed likewise, but on a k-mesh and with its symmetry kept. That hardly changed the gap.", "At each structure's end our DFT code searched for a lower electronic state, with the net spin free. The atoms were held in that search, so it can miss a state that is lower only once they have moved. At a charge of +4 it found a state 0.10 eV lower, with a net moment of 4.0 μB, which isn't counted, since a carrier is in a band or a wide orbital there, which gains too much by exchange with itself in so small a cell. At a charge of −2 it found a state 0.13 eV lower, with a net moment of 2.0 μB, which isn't counted, since a carrier is in a band or a wide orbital there, which gains too much by exchange with itself in so small a cell.", "At a charge of +2 the defect was also relaxed from the structure and spin that it has in DD-RSH-CAM, which gave no clearly lower state that it holds tightly.", "With r²SCAN, VASP also relaxed the states that are stable or nearly so in a larger supercell, of 140 atoms whose images lie 12.2 Å apart, and corrected them likewise. That changed their energies by −0.13 eV at +3, −0.06 eV at +2, −0.05 eV at +1 and −0.04 eV at 0. HSE06 wasn't run in that cell, and its energies at those charges are given the same changes. Any other charge takes the change of the nearest one that was repeated.", "It isn't known whether the defect can turn negative.", "Counting from the valence-band top, the study from r²SCAN's energies, in the same gap, has (+3/+2) at 0.41 eV; (+2/+1) at 1.74 eV; (+1/0) at 2.97 eV.", "At a charge of +2, with four unpaired electrons and 81% of the atoms' spin on one Fe, it has 3 N at 1.92 Å. At a charge of +3, with five unpaired electrons and 75% of the atoms' spin on one Fe, it has 3 N at 1.93 Å. At a charge of +1, with three unpaired electrons and 88% of the atoms' spin on one Fe, it has 6 N at 2.08 to 2.53 Å and 6 Ga at 2.29 to 2.50 Å.", "The defect's own relaxation in HSE06 gained 0.05 eV at +4, 0.02 eV at +3, 0.02 eV at +2, 0.01 eV at +1, 0.01 eV at 0, 0.10 eV at −1 and 0.06 eV at −2.", "Of that relaxation, 0.19 eV is the correction for the cell's size, mostly for the ions' polarisation beyond it. The motion and its forces are only those within the cell. By the forces that set off that motion, the phonons' mean energy is 70 meV, and so the Huang–Rhys factor is 8.6. That makes the band 0.49 eV wide at half its height in the cold, and 0.52 eV at 300 K. The two states' parabolas cross 0.57 eV up, which is the classical barrier to capture without light. Any error in HSE06's gap passes into these energies. Stiff modes rule the phonons' mean energy, so the Huang–Rhys factor is a lower bound. This isn't the light of a transition within Fe's own d or f shells, which wasn't calculated. This hybrid's light, as it's calculated here, wasn't checked against measurement.", "Where Fe has a partly filled d or f shell, its levels are less sure, since its starting structures and spins come from semilocal functionals, and a hybrid too can misplace such a shell. That near the valence-band top, and at so high a charge, (+3/+2) may not lie in the gap at all, given the error of the correction for the cell's size.", "These further numbers aren't settled. By HSE06's own states, at +4, +3, +2, +1, 0, −1 and −2, (+1/0) lies 0.23 eV inside the conduction band.", "HSE06 often makes so wide a gap too narrow, by a few tenths of an eV or, in the widest, by over 2 eV, so levels may lie further from one edge or both than is given, and one just inside the true gap may be missed."], "on DD-RSH-CAM": ["Our DFT code then relaxed the perfect cell and ten of the defect's structures in DD-RSH-CAM, on the same lattice. The perfect cell's atoms hardly moved. The valence-band top and the gap of 3.63 eV are DD-RSH-CAM's by our DFT code for the crystal's own cell, whose atoms were relaxed likewise, but on a k-mesh and with its symmetry kept. That hardly changed the gap. DD-RSH-CAM's share of exact exchange falls from 100% at short range to 18% at long range, which is the inverse of the crystal's electronic permittivity, and is half way between at 0.3 Å.", "At each structure's end our DFT code searched for a lower electronic state, with the net spin free. The atoms were held in that search, so it can miss a state that is lower only once they have moved. At a charge of −2 it found a state 0.97 eV lower, with a net moment of 2.0 μB, which isn't counted, since a carrier is in a band or a wide orbital there, which gains too much by exchange with itself in so small a cell.", "At a charge of +2 the defect was also relaxed from the structure and spin that it has in HSE06, which gave no clearly lower state that it holds tightly. At a charge of 0 the defect was also relaxed from the structure and spin that it has in HSE06, which gave no clearly lower state that it holds tightly.", "With r²SCAN, VASP also relaxed the states that are stable or nearly so in a larger supercell, of 140 atoms whose images lie 12.2 Å apart, and corrected them likewise. That changed their energies by −0.13 eV at +3, −0.06 eV at +2, −0.05 eV at +1 and −0.04 eV at 0. DD-RSH-CAM wasn't run in that cell, and its energies at those charges are given the same changes. Any other charge takes the change of the nearest one that was repeated.", "As the Fermi level rises through the gap, the defect's charge goes from +3 to +2, then +1, then 0. (+3/+2) lies 0.74 eV above the valence-band top and 2.89 eV below the conduction-band bottom. (+2/+1) lies 2.71 eV above the valence-band top and 0.93 eV below the conduction-band bottom. (+1/0) isn't settled: at a charge of 0, a further electron may well be held like the one before it, but this method can't show by how much. It isn't known whether the defect can turn negative.", "Counting from the valence-band top, the study from r²SCAN's energies, in HSE06's gap of 3.2 eV, has (+3/+2) at 0.41 eV; (+2/+1) at 1.74 eV; (+1/0) at 2.97 eV. That puts (+3/+2) 2.80 eV, (+2/+1) 1.48 eV and (+1/0) 0.24 eV below HSE06's conduction-band bottom.", "At a charge of +2, with four unpaired electrons and 86% of the atoms' spin on one Fe, it has 3 N at 2.00 Å and 3 Ga at 2.40 Å. At a charge of +3, with five unpaired electrons and 81% of the atoms' spin on one Fe, it has 3 N at 1.94 Å. At a charge of +1, with three unpaired electrons and 92% of the atoms' spin on one Fe, it has 6 N at 2.11 to 2.47 Å and 6 Ga at 2.27 to 2.53 Å.", "In DD-RSH-CAM some of the charge is in a band at a charge of +4, 0 and −1, so those are left out.", "The defect's own relaxation in DD-RSH-CAM gained 0.08 eV at +3, 0.14 eV at +2, 0.04 eV at +1 and 0.20 eV at −2.", "At a charge of +1 the defect can capture a hole from the valence-band top, which frees 2.71 eV. The atoms then move, by 1.9 amu^½ Å in mass-weighted distance, and give 0.59 eV to phonons, so the emission peaks at 2.12 eV. Of that relaxation, 0.18 eV is the correction for the cell's size, mostly for the ions' polarisation beyond it. The motion and its forces are only those within the cell. By the forces that set off that motion, the phonons' mean energy is 78 meV, and so the Huang–Rhys factor is 7.5. That makes the band 0.51 eV wide at half its height in the cold, and 0.53 eV at 300 K. The two states' parabolas cross 1.9 eV up, which is the classical barrier to capture without light. Any error in DD-RSH-CAM's gap passes into these energies. Stiff modes rule the phonons' mean energy, so the Huang–Rhys factor is a lower bound. This isn't the light of a transition within Fe's own d or f shells, which wasn't calculated. This hybrid's light, as it's calculated here, wasn't checked against measurement.", "Where Fe has a partly filled d or f shell, its levels are less sure, since its starting structures and spins come from semilocal functionals, and a hybrid too can misplace such a shell.", "These further numbers aren't settled. A state at a charge of 0 isn't counted, since some of the charge is in a band. If it is counted, then by DD-RSH-CAM's own states, at +4, +3, +2, +1, 0, −1 and −2, (+1/0) lies 0.52 eV inside the conduction band. The energy of so spread an electron depends on the cell. At its one k-point, the perfect crystal's lowest empty level lies 1.14 eV above the conduction-band bottom, and the electron gains up to 0.35 eV by exchange with itself."]}, "run_times": ["HSE06 single point, with a search for lower states, in our DFT code, 2 runs (72 to 73 atoms): 183 to 1,020 s each on 8 vCPUs (AMD EPYC).", "HSE06 relaxation, with a search for lower states, in our DFT code, 11 runs (72 to 73 atoms): 93 to 2,650 s each on 8 vCPUs (AMD EPYC, Intel Xeon).", "HSE06 band edges of the host in our DFT code (4 atoms): 6 s on 16 vCPUs (AMD EPYC).", "HSE06 relaxation of the host's own cell in our DFT code (4 atoms): 14 s on 8 vCPUs (Intel Xeon).", "HSE06 band edges of the host in our DFT code (4 atoms): 13 s on 8 vCPUs (AMD EPYC).", "DD-RSH-CAM single point, with a search for lower states, in our DFT code, 2 runs (72 to 73 atoms): 326 to 1,430 s each on 8 vCPUs (AMD EPYC).", "DD-RSH-CAM relaxation, with a search for lower states, in our DFT code, 12 runs (72 to 73 atoms): 157 to 8,109 s each on 8 vCPUs (AMD EPYC, Intel Xeon).", "DD-RSH-CAM band edges of the host in our DFT code (4 atoms): 7 s on 16 vCPUs (AMD EPYC).", "DD-RSH-CAM relaxation of the host's own cell in our DFT code (4 atoms): 15 s on 8 vCPUs (AMD EPYC).", "DD-RSH-CAM band edges of the host in our DFT code (4 atoms): 21 s on 8 vCPUs (Intel Xeon).", "HSE06 single point of a reference in our DFT code (1 atoms): 76 s on 8 vCPUs (AMD EPYC).", "r²SCAN single point, with a search for lower states, in our DFT code, 5 runs (72 to 73 atoms): 39 to 266 s each on 8 vCPUs (AMD EPYC, Intel Xeon).", "r²SCAN single point of a reference in our DFT code (1 atoms): 4 s on 8 vCPUs (AMD EPYC)."]}